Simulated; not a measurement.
{"formula": "Sc2MgIn9", "space_group": "P4/mmm", "property": "relaxed structure and formation energy", "method": {"name": "r²SCAN", "program": "dft", "known_error": "On alloys and other crystals with few anions or none in our tests, it missed measured formation enthalpies by 0.05 eV per atom and volumes by 1.5% on average. Its competing phases and elements may have used any of our builds. Put on one zero, their energies agreed within 0.13 meV per atom in nine of ten, but about one magnetic run in fifty ended in another state."}, "notes": ["A learned potential took the relaxation's first steps, and DFT finished it. No distortion of lower symmetry was looked for, except any that an order of spins or orbitals brings, so the crystal may be unstable against one.", "The hull is built from a list of measured and predicted phases of these elements, in the same method. Most of those were relaxed by a learned potential and then loosely by DFT, which in a few left the potential's cell as it was.", "In our tests the cohesive energies of 22 transition metals missed by 0.4 eV per atom on average, and a compound carries its elements' errors in proportion.", "The states at the Fermi level are averaged over about 0.1 eV.", "A label such as In1 counts that element's sites, in the structure's order.", "The formation energy is relative to hcp Sc (ferromagnetic in r²SCAN, unlike the real metal; the moments lower that metal by about 40 meV per Sc atom), hcp Mg and tetragonal In.", "Our list of phases has no other structure of this formula, so none was compared."], "caution": "Some of these results are doubtful; see the notes after them.", "values": {"formation_energy_eV_per_atom": -0.264, "energy_above_hull_meV_per_atom": 30, "cohesive_energy_eV_per_atom": 2.88, "band_gap_eV": 0.0, "states_at_fermi_level_per_eV_per_atom": 0.45, "unenhanced_sommerfeld_coefficient_mJ_per_K2_per_mol_of_atoms": 1.07, "density_g_per_cm3": 6.87, "volume_Å3_per_atom": 23.11, "magnetic_order": "none", "dimensions_of_bonding": 3, "is_polar": false, "nearest_neighbours_Å": {"Sc–In": 3.16, "In–In": 3.19, "Mg–In": 3.19}, "neighbours": {"Sc": "12 In (4 at 3.16, 4 at 3.19 and 4 at 3.24 Å) [cuboctahedron]", "Mg": "12 In (4 at 3.19 and 8 at 3.21 Å) [cuboctahedron]", "In1": "4 Mg at 3.19 Å and 8 In at 3.21 Å [cuboctahedron]", "In2": "4 Sc at 3.16 Å and 8 In at 3.19 Å [cuboctahedron]", "In3": "8 In (4 at 3.19 and 4 at 3.21 Å) and 4 Sc at 3.19 Å [cuboctahedron]", "In4": "8 In (4 at 3.19 and 4 at 3.21 Å), 2 Mg at 3.21 Å and 2 Sc at 3.24 Å [cuboctahedron]"}, "lowest_mixture_of_other_formulas": [{"formula": "ScIn3", "space_group": "Pm-3m", "share_of_atoms": 0.5, "formation_energy_eV_per_atom": -0.396, "structure_is_from": "the Materials Project"}, {"formula": "Mg2In5", "space_group": "P4/mbm", "share_of_atoms": 0.292, "formation_energy_eV_per_atom": -0.096, "structure_is_by_analogy": true}, {"formula": "ScIn4", "space_group": "Im-3m", "share_of_atoms": 0.208, "formation_energy_eV_per_atom": -0.324, "structure_is_from": "our own calculations"}], "energy_above_that_mixture_meV_per_atom": 30}, "structure": {"cell": {"a": 4.512, "c": 13.622}, "sites": [["Sc", "2g", 0, 0, 0.3379], ["Mg", "1a", 0, 0, 0], ["In", "1c", 0.5, 0.5, 0], ["In", "2e", 0, 0.5, 0.5], ["In", "2h", 0.5, 0.5, 0.3347], ["In", "4i", 0, 0.5, 0.1675]], "relaxed_in": "r²SCAN", "before_relaxation": {"source": "a calculated one from the Alexandria database", "space_group": "P4/mmm", "cell": {"a": 4.563, "c": 13.691}, "sites": [["Sc", "2g", 0, 0, 0.3387], ["Mg", "1a", 0, 0, 0], ["In", "1c", 0.5, 0.5, 0], ["In", "2e", 0, 0.5, 0.5], ["In", "2h", 0.5, 0.5, 0.3346], ["In", "4i", 0, 0.5, 0.1681]]}}, "notes_on_the_results": {"notes": ["In a separate calculation of its elastic constants at 0 K, a strain lowered the structure's energy, so it came out mechanically unstable. These values are for it undistorted.", "The relaxed crystal is itself among the listed phases, one from Alexandria.", "No lower state came from starting with parallel or opposed spins."]}, "run_times": {"relaxation_and_ground_state": ["The learned potential PET-MAD, first guess at the structure, which DFT may not use (12 atoms): 11 s on 4 vCPUs (AMD EPYC).", "r²SCAN single point, 6 runs (12 atoms): from 9 s (128 k-points, light settings) to 28 s (128 k-points, spin-polarised, light settings) on 4 vCPUs (AMD EPYC), summing to 1.8 min.", "r²SCAN single point, 4 runs (24 atoms, 64 k-points, spin-polarised, light settings): 9 to 12 s each on 16 vCPUs (AMD EPYC), summing to 43 s.", "r²SCAN relaxation (12 atoms, 144 k-points, 4 steps): 10 s on 16 vCPUs (AMD EPYC).", "r²SCAN single point with band energies (12 atoms, 144 k-points, bands at 102 k-points): 10 s on 16 vCPUs (AMD EPYC).", "Together these used 25 vCPU-minutes."]}}